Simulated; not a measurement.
{"formula": "Rb3CrF7", "space_group": "P4/mbm", "property": "magnetic ground state among collinear orders", "method": {"name": "r²SCAN+U (U = 1 eV on Cr)", "program": "dft", "known_error": "On oxides and halides with a U in our tests, it told rightly whether a magnet has a net moment or is an antiferromagnet in 158 of 184, missed measured ordered moments by 0.3 μB on average, and gave an order to 10 of 11 that really have none. Its competing phases and elements may have used one too. Put on one zero, their energies agreed within 0.13 meV per atom in nine of ten, but about one magnetic run in fifty ended in another state."}, "notes": ["The moments are spins alone, and a site's is that within a sphere whose radius is about 0.4 of its atom's shortest bond.", "A label such as F2 counts that element's sites, in the structure's order.", "In our tests on five chlorides and bromides, the gap in r²SCAN with a U was up to 1.5 eV too narrow. We have tested no fluoride, whose gap may be several eV too narrow."], "caution": "Some of these results are doubtful; see the notes after them.", "structure": {"cell": {"a": 8.054, "c": 5.835}, "sites": [["Rb", "2a", 0, 0, 0], ["Rb", "4h", 0.1909, 0.6909, 0.5], ["Cr", "2d", 0, 0.5, 0], ["F", "2b", 0, 0, 0.5], ["F", "4g", 0.1632, 0.6632, 0], ["F", "8k", 0.3891, 0.8891, 0.2222]], "relaxed_in": "r²SCAN+U (U = 1 eV on Cr)", "starting_structure": "a measured one from the Crystallography Open Database"}, "values": {"magnetic_order": "antiferromagnetic", "kind_of_order_is_decided_in_this_method": false, "net_moment_μB_per_formula_unit": 0.0, "site_moments_μB": {"Cr": [1.62, -1.62], "F2": [0.04, -0.04]}, "list_of_orders": [{"order": "spins opposed in all of the Cr–Cr pairs at 5.70 Å and all at 5.83 Å", "energy_meV_per_magnetic_atom": -0.1}, {"order": "the ground state's order (spins opposed in all of the Cr–Cr pairs at 5.70 Å and none at 5.83 Å)", "energy_meV_per_magnetic_atom": -0.1}, {"order": "spins opposed in half of the Cr–Cr pairs at 5.70 Å and all at 5.83 Å", "energy_meV_per_magnetic_atom": -0.1}, {"order": "spins opposed in half of the Cr–Cr pairs at 5.70 Å and none at 5.83 Å", "energy_meV_per_magnetic_atom": -0.1}, {"order": "parallel spins", "energy_meV_per_magnetic_atom": 0}]}, "ground_state": {"method": "r²SCAN+U", "program": "dft", "energy_above_hull_meV_per_atom": 2}, "notes_on_the_results": {"notes": ["By their coarse meshes of k-points, the list's energies can be several meV off.", "The lowest orders that were compared lie within 1 meV per magnetic atom of each other, so in this method the crystal would order only below about 10 K, if at all, unless other pairs of spins couple more strongly.", "The magnetic order is undecided, since the lowest states are too close to rank with confidence. One of them has a net moment of 2.0 μB per formula unit, and the values are for another. Spins are opposed in all of the Cr–Cr pairs at 5.70 Å and in none at 5.83 Å. The spins form alternating (100) layers, 4.0 Å apart.", "This is the lowest state found from seven collinear starts. The list's distances and energies, per Cr, are from rougher runs with fewer k-points, on the structure relaxed from parallel spins. With the full k-points, and relaxed only where that promised a gain, this state lies 0.1 meV per Cr below parallel spins. Relaxing this order promised next to no gain, so its structure is the one to which the parallel start relaxed. The list leaves out further states, from 0.0 up.", "The electrons with a U may settle in several states, and this is the lowest that a search found in this cell."]}}